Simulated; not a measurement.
{"formula": "K2UF6", "space_group": "P-62m", "property": "refractive index and optical absorption", "method": {"name": "r²SCAN+U by independent particles, moved to HSE06's gap, without excitons, local fields, phonons or spin–orbit coupling", "program": "dft", "known_error": "We have no test on magnets, and in our tests on 54 other crystals with direct gaps over 1.2 eV, it missed the refractive index measured below the gap by 3% on average."}, "notes": ["Spin–orbit coupling, which is left out, splits a partly filled f shell, and may change the gap and this spectrum markedly.", "The onsets share the error of HSE06's gap. We have no test on such magnets, and in our tests on four magnetic dioxides of actinides HSE06 missed the measured gap by 0.3 eV on average.", "The remaining notes are on the crystal's structure and ground state.", "The ground state's moments on uranium are the spins alone, without the orbital moments that spin–orbit coupling brings. The real moments on uranium, and their order, may be quite different, or they may vanish.", "In our tests on UO₂, CeO₂ and CeF₃, the gap in r²SCAN+U was about 1 to 3 eV too narrow (against the measured gaps in Chen and Kaltsoyannis, J. Phys. Chem. C 126, 11426, 2022; Lukens et al., Chemical Science, 2023; and Itoh et al., Journal of Luminescence, 2009).", "With spin–orbit coupling a gap in r²SCAN+U is usually too narrow, so it needn't be nearer the real one than the gap without.", "r²SCAN+U can choose the wrong magnetic order, or give one to a crystal that really has none."], "structure": {"cell": {"a": 6.548, "c": 3.713}, "sites": [["K", "2c", "1/3", "2/3", 0], ["U", "1b", 0, 0, 0.5], ["F", "3f", 0.2272, 0, 0], ["F", "3g", 0.6536, 0, 0.5]], "relaxed_in": "r²SCAN+U (U = 1 eV on uranium)", "starting_structure": "a measured one from the Crystallography Open Database"}, "values": {"refractive_index_at_long_wavelengths": 1.53, "electronic_permittivity": 2.35, "refractive_index_at_589_nm": 1.54, "refractive_index_at_589_nm_by_polarisation": {"across c": 1.54, "along c": 1.55}, "birefringence_at_long_wavelengths": 0.013, "birefringence_at_589_nm": 0.014, "abbe_number": 70, "onset_of_direct_absorption_at_1_per_μm_eV": 4.33, "onset_above_band_gap_eV": 0.76, "onset_of_direct_absorption_at_10_per_μm_eV": 6.56, "direct_absorption_at_589_nm_per_μm": 0, "efficiency_of_an_ideal_solar_cell_0.5_μm_thick_by_direct_absorption_percent": 0.1}, "measured": ["Measured on K2UF6 (phase not stated): refractive index 1.512 (at 589 nm, greatest principal value).", "Measured on K2UF6 (phase not stated): refractive index 1.484 (at 589 nm, middle principal value)."], "ground_state": {"method": "r²SCAN+U", "program": "dft", "energy_above_hull_meV_per_atom": 0, "magnetic_order": "antiferromagnetic"}, "notes_on_the_results": {"notes": ["Every transition is moved up by 1.59 eV, which makes the least direct gap 3.56 eV, as in HSE06. That is also its band gap.", "The transition across r²SCAN+U's least direct gap is forbidden or nearly so: its Kane energy 2|p|²/m is under 0.01 eV. No transition at that point up to 3.0 eV higher has a mean Kane energy of 1 eV.", "Direct absorption that is under 1 per μm, but can still matter in a thick piece, begins at the least direct gap of 3.56 eV.", "Some polarisation reaches 1 per μm at 3.64 eV, and each has done so by 4.68 eV. But they don't all reach it at once until 6.54 eV. By axis, it is first reached at 3.64 eV across c and 4.68 eV along c.", "Up to 11 eV, the mean ε₂, smoothed, has 6 peaks, of which the lowest in energy and the most prominent are 0.11 at 4.8 eV, 1.1 at 8.5 eV, 1.1 at 9.1 eV and 0.83 at 10.5 eV.", "In a magnet one shift for all transitions is crude, and those within an ion's own shell, which colour many such crystals, are missing. With uranium, spin–orbit coupling could lower the edge by anything from almost nothing to about 1.2 eV, depending on which states form it. If p, d or f levels of uranium form a band edge, spin–orbit coupling mixes them, which can brighten a weak or forbidden transition, though not one that parity forbids, and can shrink the spread between polarisations. r²SCAN+U misplaces the f levels of uranium, so the transitions from or to them are unreliable."]}, "run_times": {"this_property": ["HSE06 single point with band energies, 2 runs (18 atoms, 48 k-points, bands at 4 k-points, spin-polarised): 2.6 to 3.2 min each on 16 vCPUs (AMD EPYC).", "PBEsol+U single point, 2 runs (18 atoms, 18 k-points, spin-polarised): 7 s each on 4 vCPUs (AMD EPYC).", "PBEsol+U search for the lowest filling of the orbitals (18 atoms, 18 k-points, spin-polarised, light settings): 19 s on 4 vCPUs (AMD EPYC).", "r²SCAN+U single point with independent-particle optics (18 atoms, 180 k-points, 82 empty bands, spin-polarised): 19 min on 4 vCPUs (AMD EPYC).", "r²SCAN+U single point with independent-particle optics (18 atoms, 180 k-points, 1 k-point for the optics, 51 empty bands, spin-polarised): 20 s on 16 vCPUs (AMD EPYC).", "Together these used 2.9 vCPU-hours."]}}